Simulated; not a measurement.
{"series": "Sc through openings in monolayer 1H-MoTe₂", "what_changes": "the opening", "about": "These values are gathered from the members' own records, and the series may have further members that aren't given here. A pair of members is compared in the methods that have both. The methods disagree on it if two put it in opposite orders, each by more than any stated margin, and it's otherwise too close to tell if one is within that margin. Signs are counted likewise. A percentage is null where the mean size is within the margin. Agreement between methods doesn't show that they're right.", "quantities": [{"quantity": "the barrier for one neutral atom to pass through, from where it lands on the upper face (0 where it falls into the opening; a low one can hide a deep trap, as it leaves out the energy to get away), in eV", "methods_and_checks": ["Plane-wave PAW DFT in our DFT code, on a neutral, free-standing sheet. r²SCAN+rVV10 (in TaS₂ and NbS₂, rev-vdW-DF2) relaxed the minima and paths, which the learned potential PET-MAD-S 1.6 proposed, and the other functionals are single points at its structures. The barriers are unchecked, as we found no measured one for a metal's passage through a known opening. Against related measurements, mostly on supported sheets or bulk crystals, r²SCAN+rVV10 missed two of our marks. Taking a top under the free atom's energy plus 0.3 eV as passable, it gave 4 of 5 reported outcomes (3 of them inferred with DFT's help), but not the only one that was blocked, Au at bilayer silica. For K on graphene it gave a binding 46% (0.46 eV) stronger, and a height just over 7% lower, than those on graphite, against marks of 25% and 7%. It met our marks on 6 bond lengths in graphene's holes (1.2% off on average; 4 are EXAFS fits of N-doped carbon powders) and on adatoms' sites and magnetism (5 of 6 right, but not Co's site). The search can miss a lower path or minimum. A second one, with other random starts and twice the effort, moved 5 of 58 random cases' barriers by over 0.1 eV: one down by 0.4 eV (53%), and four up by 8 to 14%. Another learned potential led DFT to a barrier over 0.1 eV lower in 2 of 27 (by 4 to 5%), and to such a deeper minimum in 1 of 28 (by 7% of its binding). Cells about twice as large moved 10 barriers by 0.05 eV on average (1.5% of their mean, but 45% of the smallest), and their binding energies by up to 7%, though the cases that depend most on the k-mesh weren't among them. In 4 cases VASP, on the same structures, differed by up to 0.02 eV in the barrier (at most 8%) and up to 0.13 eV in the binding energy (29% of that one)."], "members": [{"member": "O in place of one Te of the upper face", "note": "A trap lies on the path, out of which the atom has to climb about 3.4 eV in r²SCAN+rVV10, more than the barrier from above. On the way from below the atom meets a trap, out of which it has to climb about 1.3 eV in r²SCAN+rVV10, more than the barrier from that side. The highest hop stays outside the sheet, on one face, so the crossing itself is easier than the barrier.", "r²SCAN+rVV10": 2.13, "HSE06+rVV10": 2.46, "rev-vdW-DF2": 1.98, "RPBE": 1.66}, {"member": "no defect", "note": "A trap lies on the path, out of which the atom has to climb about 2.6 eV in r²SCAN+rVV10, more than the barrier from above. In r²SCAN+rVV10 the cell's moment is 3 μB at the upper landing and 1 at the top, so the barrier assumes that the spin changes freely on the way.", "r²SCAN+rVV10": 0.7, "HSE06+rVV10": 0.5, "rev-vdW-DF2": 0.68, "RPBE": 0.75}, {"member": "one Mo vacancy", "note": "A trap lies on the path, out of which the atom has to climb about 4.6 eV in r²SCAN+rVV10, more than the barrier from above. In r²SCAN+rVV10 the opening holds the atom 7.0 eV more tightly than the perfect sheet does, so getting away costs more than passing.", "r²SCAN+rVV10": 0.18, "HSE06+rVV10": 0.01, "rev-vdW-DF2": 0.26, "RPBE": 0.23}, {"member": "one Te vacancy in the upper face", "r²SCAN+rVV10": 3.39, "HSE06+rVV10": 3.47, "rev-vdW-DF2": 3.33, "RPBE": 3.29}, {"member": "two Te vacancies, one in each face and as close as they can be", "note": "A trap lies on the path, out of which the atom has to climb about 1.1 eV in r²SCAN+rVV10, more than the barrier from above. In r²SCAN+rVV10 the opening holds the atom 3.0 eV more tightly than the perfect sheet does, so getting away costs more than passing.", "r²SCAN+rVV10": 0.84, "HSE06+rVV10": 0.67, "rev-vdW-DF2": 0.89, "RPBE": 0.89}], "agreement": {"margin": 0.1, "all methods": {"on_each_member's_sign": {"agree": 4, "disagree": 0, "too_close_to_tell": 1}, "on_each_pair's_order": {"agree": 10, "disagree": 0}}, "HSE06+rVV10 against r²SCAN+rVV10": {"on_each_member's_sign": {"agree": 4, "disagree": 0, "too_close_to_tell": 1}, "on_each_pair's_order": {"agree": 10, "disagree": 0}, "mean_difference": -0.026, "mean_absolute_difference_as_percent_of_the_mean_size": 13.1, "mean_absolute_difference_in_changes_between_members_as_percent_of_their_mean_size": 16.7}, "rev-vdW-DF2 against r²SCAN+rVV10": {"on_each_member's_sign": {"agree": 5, "disagree": 0}, "on_each_pair's_order": {"agree": 10, "disagree": 0}, "mean_difference": -0.02, "mean_absolute_difference_as_percent_of_the_mean_size": 5.0, "mean_absolute_difference_in_changes_between_members_as_percent_of_their_mean_size": 7.3}, "RPBE against r²SCAN+rVV10": {"on_each_member's_sign": {"agree": 5, "disagree": 0}, "on_each_pair's_order": {"agree": 10, "disagree": 0}, "mean_difference": -0.084, "mean_absolute_difference_as_percent_of_the_mean_size": 9.9, "mean_absolute_difference_in_changes_between_members_as_percent_of_their_mean_size": 15.2}}}, {"quantity": "the atom's binding energy in the deepest minimum that was found at the opening with the sheet's atoms in their places, from the free atom (positive where it binds), in eV", "methods_and_checks": ["Plane-wave PAW DFT in our DFT code, on a neutral, free-standing sheet. r²SCAN+rVV10 (in TaS₂ and NbS₂, rev-vdW-DF2) relaxed the minima and paths, which the learned potential PET-MAD-S 1.6 proposed, and the other functionals are single points at its structures. The barriers are unchecked, as we found no measured one for a metal's passage through a known opening. Against related measurements, mostly on supported sheets or bulk crystals, r²SCAN+rVV10 missed two of our marks. Taking a top under the free atom's energy plus 0.3 eV as passable, it gave 4 of 5 reported outcomes (3 of them inferred with DFT's help), but not the only one that was blocked, Au at bilayer silica. For K on graphene it gave a binding 46% (0.46 eV) stronger, and a height just over 7% lower, than those on graphite, against marks of 25% and 7%. It met our marks on 6 bond lengths in graphene's holes (1.2% off on average; 4 are EXAFS fits of N-doped carbon powders) and on adatoms' sites and magnetism (5 of 6 right, but not Co's site). The search can miss a lower path or minimum. A second one, with other random starts and twice the effort, moved 5 of 58 random cases' barriers by over 0.1 eV: one down by 0.4 eV (53%), and four up by 8 to 14%. Another learned potential led DFT to a barrier over 0.1 eV lower in 2 of 27 (by 4 to 5%), and to such a deeper minimum in 1 of 28 (by 7% of its binding). Cells about twice as large moved 10 barriers by 0.05 eV on average (1.5% of their mean, but 45% of the smallest), and their binding energies by up to 7%, though the cases that depend most on the k-mesh weren't among them. In 4 cases VASP, on the same structures, differed by up to 0.02 eV in the barrier (at most 8%) and up to 0.13 eV in the binding energy (29% of that one)."], "members": [{"member": "O in place of one Te of the upper face", "note": "In its deepest minimum the guest has taken the site of one Mo, which it has pushed 2.1 Å away. That minimum still counts, as that atom keeps at least half of its bonds.", "r²SCAN+rVV10": 4.8, "HSE06+rVV10": 5.2, "rev-vdW-DF2": 4.49, "RPBE": 3.74}, {"member": "no defect", "note": "In its deepest minimum the guest has taken the site of one Mo, which it has pushed 1.9 Å away. That minimum still counts, as that atom keeps at least half of its bonds.", "r²SCAN+rVV10": 3.66, "HSE06+rVV10": 3.9, "rev-vdW-DF2": 3.45, "RPBE": 2.73}, {"member": "one Mo vacancy", "r²SCAN+rVV10": 8.85, "HSE06+rVV10": 8.89, "rev-vdW-DF2": 8.41, "RPBE": 7.79}, {"member": "one Te vacancy in the upper face", "r²SCAN+rVV10": 5.4, "HSE06+rVV10": 5.42, "rev-vdW-DF2": 5.17, "RPBE": 4.53}, {"member": "two Te vacancies, one in each face and as close as they can be", "note": "In its deepest minimum the guest has taken the site of one Mo, which it has pushed 2.2 Å away. That minimum still counts, as that atom keeps at least half of its bonds.", "r²SCAN+rVV10": 4.88, "HSE06+rVV10": 5.44, "rev-vdW-DF2": 4.52, "RPBE": 3.81}], "agreement": {"margin": 0.1, "all methods": {"on_each_member's_sign": {"agree": 5, "disagree": 0}, "on_each_pair's_order": {"agree": 8, "disagree": 0, "too_close_to_tell": 2}}, "HSE06+rVV10 against r²SCAN+rVV10": {"on_each_member's_sign": {"agree": 5, "disagree": 0}, "on_each_pair's_order": {"agree": 8, "disagree": 0, "too_close_to_tell": 2}, "mean_difference": 0.252, "mean_absolute_difference_as_percent_of_the_mean_size": 4.6, "mean_absolute_difference_in_changes_between_members_as_percent_of_their_mean_size": 13.1}, "rev-vdW-DF2 against r²SCAN+rVV10": {"on_each_member's_sign": {"agree": 5, "disagree": 0}, "on_each_pair's_order": {"agree": 9, "disagree": 0, "too_close_to_tell": 1}, "mean_difference": -0.31, "mean_absolute_difference_as_percent_of_the_mean_size": 5.6, "mean_absolute_difference_in_changes_between_members_as_percent_of_their_mean_size": 5.4}, "RPBE against r²SCAN+rVV10": {"on_each_member's_sign": {"agree": 5, "disagree": 0}, "on_each_pair's_order": {"agree": 9, "disagree": 0, "too_close_to_tell": 1}, "mean_difference": -0.998, "mean_absolute_difference_as_percent_of_the_mean_size": 18.1, "mean_absolute_difference_in_changes_between_members_as_percent_of_their_mean_size": 4.8}}}]}